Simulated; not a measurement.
{"formula": "Zr2OsPtSb2", "space_group": "I-42d", "property": "refractive index and optical absorption", "method": {"name": "r²SCAN by independent particles, moved to HSE06's gap, without excitons, local fields, phonons or spin–orbit coupling", "program": "dft", "known_error": "In our tests on 54 crystals with direct gaps over 1.2 eV, it missed the refractive index measured below the gap by 3% on average, while Abbe numbers were about a quarter too high, and absorption near the edge was often only half the measured."}, "notes": ["If p, d or f levels of Os, Pt and Sb form a band edge, spin–orbit coupling mixes them, which can brighten a weak or forbidden transition, though not one that parity forbids.", "The onsets share the error of HSE06's gap. In our tests on 13 compounds of Ru, Rh or Os without moments, to which it gave under 2.3 eV, HSE06's gap was always wider than the measured one, by 0.35 eV on average.", "The remaining notes are on the crystal's structure and ground state.", "The gap in r²SCAN is typically 20 to 30% too narrow, by our tests."], "caution": "Some of these results are doubtful; see the notes after them.", "structure": {"cell": {"a": 6.363, "c": 12.701}, "sites": [["Zr", "8d", 0.249, 0.25, 0.125], ["Os", "4a", 0, 0, 0], ["Pt", "4b", 0, 0, 0.5], ["Sb", "8d", 0.7603, 0.25, 0.125]], "relaxed_in": "r²SCAN", "starting_structure": "a calculated one from the Open Quantum Materials Database"}, "values": {"refractive_index_at_long_wavelengths": 3.89, "electronic_permittivity": 15.1, "refractive_index_at_589_nm": 4.97, "refractive_index_at_589_nm_by_polarisation": {"across c": 4.99, "along c": 4.93}, "birefringence_at_long_wavelengths": 0.002, "birefringence_at_589_nm": 0.056, "abbe_number": null, "onset_of_direct_absorption_at_1_per_μm_eV": 2.14, "onset_above_band_gap_eV": 0.39, "onset_of_direct_absorption_at_10_per_μm_eV": 2.3, "direct_absorption_at_589_nm_per_μm": 0.4, "efficiency_of_an_ideal_solar_cell_0.5_μm_thick_by_direct_absorption_percent": 16.2}, "ground_state": {"method": "r²SCAN", "program": "dft", "energy_above_hull_meV_per_atom": 0, "magnetic_order": "none"}, "notes_on_the_results": {"notes": ["Every transition is moved up by 0.33 eV, which makes the least direct gap 1.97 eV, as in HSE06. The band gap in HSE06 is 1.75 eV, and without phonons nothing is absorbed between the two.", "The transition across r²SCAN's least direct gap, at Γ, is weak: its Kane energy 2|p|²/m is 0.26 eV, as a mean over polarisations (0.25 across c and 0.27 along c). That is summed over the 3 transitions within about 0.03 eV of the lowest. The first transition at that point whose mean Kane energy is 1 eV or more lies 0.18 eV higher.", "The polarisations' onsets lie close together: their spread, from where one reaches 1 per μm to where all do, is 0.01 eV.", "Up to 9 eV, the mean ε₂, smoothed by 0.1 eV, has peaks of 21 at 2.7 eV and 27 at 3.4 eV.", "Light of 589 nm lies above the direct gap, so the index there is the real part of a complex one, which we haven't tested and which can change fast with the wavelength. The mean index rises by 1.4215 from 656 to 486 nm, for an Abbe number of 2.8, which doesn't count, since the crystal absorbs at or near those wavelengths.", "Sunlight (AM1.5G) offers 21.1 mA/cm² above the band gap of 1.75 eV, of which a film 500 nm thick on a mirror, with no reflection at its front, absorbs 12.3 by direct transitions. With only the radiative loss of a perfect absorber with that gap, a film's efficiency would be 16.2%.", "Spin–orbit coupling, which is left out, narrows the least direct gap by 0.17 eV, and may move the onsets by as much. The absorption at 589 nm could then be much stronger."]}, "run_times": {"this_property": ["HSE06 single point with band energies (12 atoms, 75 k-points, bands at 6 k-points): 54 s on 16 vCPUs (Intel Xeon).", "r²SCAN single point with independent-particle optics (12 atoms, 75 k-points, 177 bands, k·p interpolation between the k-points): 3.4 min on 4 vCPUs (Intel Xeon).", "r²SCAN single point with independent-particle optics (12 atoms, 75 k-points, 1 k-point for the optics, 61 empty bands): 50 s on 4 vCPUs (Intel Xeon).", "Together these used 31 vCPU-minutes."]}}